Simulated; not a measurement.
{"formula": "GeO", "space_group": "Pbcm", "property": "Seebeck coefficient against doping and temperature", "of": {"carriers": "electrons"}, "method": {"name": "Boltzmann equation at a constant relaxation time, on r²SCAN's bands with spin–orbit coupling and without rVV10", "program": "The DFT code and BoltzTraP2 26.3.1", "known_error": "In our only tests with gaps over 1 eV in r²SCAN, on three oxides and TiCoSb, whose gaps reach 2.2 eV, it fell short of all 14 measured coefficients, typically by a third."}, "notes": ["BoltzTraP2 interpolated the bands from 301 k-points that symmetry leaves distinct, and misses further points near the edges by about 1 meV.", "Each mass is that of one parabolic band with as many electrons and the same conductivity or Seebeck coefficient.", "The values without an axis are for grains of all orientations side by side.", "While one sign of carrier conducts, the coefficient depends on how the relaxation time changes with energy, and not on its length. The second set of values has scattering in proportion to the density of states, which in doped crystals missed measurements by more, nearly always falling short, and sometimes had the wrong sign.", "The highest power factor is sought among the dopings of 10¹⁷ to 10²¹ per cm³ that give the coefficient the carriers' own sign, and leave the Fermi level within 0.5 eV of the gap.", "Doping only moves the Fermi level in the static crystal's bands, which is crude at 10²¹ per cm³. Phonon drag and polarons are left out, and whether the crystal can be so doped or so heated isn't calculated.", "The remaining notes are on the crystal's structure and ground state.", "The gap in r²SCAN+rVV10 is typically 20 to 30% too narrow, by our tests."], "caution": "The crystal's structure or ground state is in some doubt; see the notes after the results.", "values": {"net_doping_per_cm3": [1e+18, 1e+19, 1e+20, 1e+21], "seebeck_coefficient_microvolt_per_K": {"300 K": [-530, -333, -152, -47], "600 K": [-624, -426, -235, -89], "900 K": [-683, -485, -291, -126]}, "seebeck_coefficient_with_scattering_by_density_of_states_microvolt_per_K": {"300 K": [-477, -282, -112, -14], "600 K": [-568, -370, -181, -37], "900 K": [-618, -420, -227, -61]}, "seebeck_coefficient_by_axis_microvolt_per_K": {"a": {"300 K": [-530, -334, -152, -50], "600 K": [-626, -429, -238, -97], "900 K": [-691, -493, -299, -138]}, "b": {"300 K": [-528, -332, -152, -46], "600 K": [-623, -426, -234, -92], "900 K": [-685, -487, -293, -133]}, "c": {"300 K": [-530, -333, -151, -45], "600 K": [-622, -425, -233, -83], "900 K": [-677, -479, -285, -114]}}, "conductivity_over_relaxation_time_1e18_per_ohm_m_s": {"300 K": [0.056, 0.56, 5.5, 49], "600 K": [0.053, 0.53, 5.2, 47], "900 K": [0.05, 0.5, 4.9, 44]}, "conductivity_over_relaxation_time_by_axis_1e18_per_ohm_m_s": {"a": {"300 K": [0.045, 0.45, 4.4, 40], "600 K": [0.043, 0.43, 4.3, 40], "900 K": [0.042, 0.42, 4.1, 39]}, "b": {"300 K": [0.038, 0.38, 3.8, 33], "600 K": [0.036, 0.36, 3.6, 32], "900 K": [0.034, 0.34, 3.4, 31]}, "c": {"300 K": [0.084, 0.84, 8.3, 73], "600 K": [0.08, 0.8, 7.9, 69], "900 K": [0.074, 0.74, 7.3, 63]}}, "fermi_level_above_the_conduction_band_bottom_eV": {"300 K": [-0.09, -0.03, 0.05, 0.25], "600 K": [-0.24, -0.12, 0.01, 0.23], "900 K": [-0.42, -0.24, -0.05, 0.21]}, "conductivity_mass_in_electron_masses": {"300 K": [0.51, 0.51, 0.52, 0.58], "600 K": [0.53, 0.53, 0.54, 0.6], "900 K": [0.56, 0.56, 0.57, 0.63]}, "seebeck_mass_in_electron_masses": {"300 K": [1.3, 1.3, 1.3, 1.6], "600 K": [1.4, 1.4, 1.4, 1.6], "900 K": [1.4, 1.4, 1.5, 1.6]}, "highest_power_factor_over_relaxation_time_1e10_W_per_m_K2_s": {"300 K": 13, "600 K": 38, "900 K": 70}, "doping_at_that_power_factor_per_cm3": {"300 K": 1e+20, "600 K": 7e+20, "900 K": 9e+20}, "seebeck_coefficient_at_that_power_factor_microvolt_per_K": {"300 K": -131, "600 K": -109, "900 K": -130}, "gap_of_these_bands_eV": 2.53}, "structure": {"cell": {"a": 5.424, "b": 5.008, "c": 4.371}, "sites": [["Ge", "4d", 0.2164, 0.0269, 0.25], ["O", "4d", 0.1161, 0.3957, 0.25]], "relaxed_in": "r²SCAN+rVV10", "starting_structure": "a guess, made by putting other elements into another crystal's structure, and relaxing or resizing it with learned potentials"}, "ground_state": {"method": "r²SCAN+rVV10", "program": "dft", "energy_above_hull_meV_per_atom": 278, "magnetic_order": "none"}, "notes_on_the_results": {"notes": ["The bands have a gap of 2.53 eV, against a gap of 2.54 eV without spin–orbit coupling.", "Within 0.3 eV of their bottom, the conduction bands have minima at a point near k = (0.5, 0.46, 0.33) (4 valleys) and at a point near k = (0.25, 0, 0) (2 valleys, 0.25 eV higher). Here k is in the reciprocal axes of the conventional cell. Valleys with a barrier of under 15 meV between them count as one.", "The remaining notes are on the crystal's structure and ground state.", "Another structure of this formula, one built by analogy with a form of PbO, in space group Pca2_1, lies 108 meV per atom below the crystal."]}, "run_times": {"this_property": ["r²SCAN single point, 2 runs (8 atoms): 4 s (72 k-points) and 8 s (300 k-points) on 4 vCPUs (AMD EPYC).", "r²SCAN single point with band energies, 3 runs (8 atoms, 72 k-points): from 4 s (bands at 24 k-points) to 9 s (bands at 115 k-points) on 4 vCPUs (AMD EPYC), summing to 19 s.", "r²SCAN+SOC single point with band energies, 3 runs (8 atoms, 72 k-points): from 10 s (bands at 63 k-points) to 18 s (bands at 187 k-points) on 16 vCPUs (AMD EPYC), summing to 38 s.", "BoltzTraP2, band interpolation and Boltzmann transport (8 atoms, 8 bands, 301 irreducible k-points): 6 s on 4 vCPUs (AMD EPYC).", "BoltzTraP2, band interpolation and search for valleys (8 atoms, 8 bands, 301 irreducible k-points): 4 s on 4 vCPUs (AMD EPYC).", "Together these used 13 vCPU-minutes."]}}